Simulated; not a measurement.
{"formula": "Fr3PaSe4", "space_group": "Cmmm", "property": "relaxed structure and formation energy", "method": {"name": "r²SCAN+rVV10", "program": "dft", "known_error": "On compounds of Pa to Cm in our tests, with or without rVV10, it missed over 50 measured formation enthalpies by 0.07 to 0.08 eV per atom and 147 volumes by 2.2% on average."}, "notes": ["A learned potential took the relaxation's first steps, and DFT finished it. No distortion of lower symmetry was looked for, except any that an order of spins or orbitals brings, so the crystal may be unstable against one.", "The values with spin–orbit coupling rest on a further run, with no atom moved. All the others leave it out. With Pa to Cm we haven't tested the coupling's effect on the formation energy against measurement, and it can differ much between functionals and between programs.", "The hull is built from a list of measured and predicted phases of these elements, in the same method. Most of those were relaxed by a learned potential and then loosely by DFT, which in a few left the potential's cell as it was.", "A label such as Fr1 counts that element's sites, in the structure's order.", "Our list of phases has no other structure of this formula, so none was compared.", "Nearly all the compounds of Fr from which the hull is built are copies of like elements' compounds, so a missing competing phase is likelier than usual.", "Few compounds of Pa have been made, so a missing competing phase is likelier than usual.", "Francium and protactinium have no stable isotopes, so this crystal is radioactive.", "The gap in r²SCAN+rVV10 is typically 20 to 30% too narrow, by our tests.", "With spin–orbit coupling a gap in r²SCAN+rVV10 is usually too narrow, so it needn't be nearer the real one than the gap without."], "values": {"formation_energy_eV_per_atom": -1.476, "energy_above_hull_meV_per_atom": 0, "band_gap_eV": 1.3, "gap_is_direct": false, "least_direct_gap_eV": 1.33, "density_g_per_cm3": 6.24, "volume_Å3_per_atom": 40.43, "magnetic_order": "none", "formation_energy_with_spin_orbit_eV_per_atom": -1.489, "band_gap_with_spin_orbit_eV": 1.05, "least_direct_gap_with_spin_orbit_eV": 1.07, "dimensions_of_bonding": 3, "is_polar": false, "nearest_neighbours_Å": {"Pa–Se": 2.66, "Fr–Se": 3.5}, "neighbours": {"Fr1": "6 Se (4 at 3.89 and 2 at 4.51 Å) and 2 Fr at 4.44 Å [FrSe₆ octahedron, uneven bonds, angles 70 to 110°]", "Fr2": "6 Se (4 at 3.50 and 2 at 3.64 Å)", "Pa": "6 Se (2 at 2.66 and 4 at 2.91 Å) [PaSe₆ octahedron, angles 81 to 99°]", "Se1": "2 Pa at 2.91 Å (99° apart) and 4 Fr (2 at 3.64 and 2 at 3.89 Å)", "Se2": "1 Pa at 2.66 Å and 5 Fr (4 at 3.50 and 1 at 4.51 Å)"}, "lowest_mixture_of_other_formulas": [{"formula": "FrPaSe3", "space_group": "Pm-3m", "share_of_atoms": 0.625, "formation_energy_eV_per_atom": -1.614, "structure_is_by_analogy": true}, {"formula": "Fr2Se", "space_group": "Pnma", "share_of_atoms": 0.375, "formation_energy_eV_per_atom": -1.234, "structure_is_by_analogy": true}], "energy_above_that_mixture_meV_per_atom": -4}, "structure": {"cell": {"a": 10.163, "b": 14.333, "c": 4.441}, "sites": [["Fr", "2a", 0, 0, 0], ["Fr", "4f", 0.25, 0.25, 0.5], ["Pa", "2b", 0.5, 0, 0], ["Se", "4h", 0.3143, 0, 0.5], ["Se", "4i", 0, 0.3143, 0]], "relaxed_in": "r²SCAN+rVV10", "before_relaxation": {"source": "a guess, made by putting other elements into another crystal's structure, with its cell estimated from like compounds, by learned potentials and a fit to DFT's volumes", "space_group": "Cmmm", "cell": {"a": 10.144, "b": 14.604, "c": 4.576}, "sites": [["Fr", "2a", 0, 0, 0], ["Fr", "4f", 0.25, 0.25, 0.5], ["Pa", "2b", 0.5, 0, 0], ["Se", "4h", 0.3098, 0, 0.5], ["Se", "4i", 0, 0.3149, 0]]}}, "notes_on_the_results": {"notes": ["Through its 6 Se, Pa shares edges with 2 Pa. That count leaves out Fr.", "The formation energy is relative to bcc Fr (a calculated form, as the solid has never been made), tetragonal Pa and trigonal Se.", "The relaxed crystal is itself among the listed phases, one built by analogy with a form of Cs₃PaSe₄.", "No moments survive from a start with parallel spins.", "The band gap is indirect, from the zone-boundary point k = (0, 0, 0.5) to the zone-boundary point k = (0.5, 0.5, 0.5). The least direct gap lies at the zone-boundary point k = (0, 0, 0.5). Here k is in the reciprocal axes of the conventional cell."]}, "run_times": {"relaxation_and_ground_state": ["The learned potential PET-MAD, first guess at the structure, which DFT may not use (8 atoms): 14 s on 4 vCPUs (AMD EPYC).", "r²SCAN+rVV10 single point, 2 runs (8 atoms): 27 s (24 k-points) and 80 s (32 k-points, spin-polarised) on 4 vCPUs (Intel Xeon).", "r²SCAN+rVV10 relaxation (8 atoms, 32 k-points, 10 steps): 5.4 min on 4 vCPUs (Intel Xeon).", "r²SCAN+rVV10 relaxation (8 atoms, 120 k-points, 2 steps): 27 s on 16 vCPUs (Intel Xeon).", "r²SCAN+rVV10 single point with band energies (8 atoms, 32 k-points, bands at 59 k-points): 36 s on 16 vCPUs (Intel Xeon).", "r²SCAN+rVV10 single point with band energies (8 atoms, 32 k-points, bands at 29 k-points): 63 s on 4 vCPUs (Intel Xeon).", "r²SCAN+rVV10+SOC single point with band energies, 2 runs (8 atoms, 24 k-points): 81 s (bands at 11 k-points) and 7.9 min (with a search for the band edges over many further k-points) on 16 vCPUs (Intel Xeon).", "Together these used 3.3 vCPU-hours."]}}